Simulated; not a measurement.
{"formula": "V6CrAl", "space_group": "Amm2", "property": "Bader charges", "method": {"name": "r²SCAN, with Bader's analysis of the density", "program": "our DFT code", "known_error": "In our tests on over 100 crystals, our DFT code's and VASP's mean charges of an element differed by 0.01 e in the median, and by about 0.3 e at most, in perchlorates, where our DFT code's match a calculation with all the electrons."}, "notes": ["Sites are numbered by element in the order of the structure's list, and are given only where an element's atoms differ by 0.05 e or more.", "A Bader charge is not an oxidation state: in a salt it's usually smaller, and in an alloy it also counts how the atoms share the space.", "Our own script averages the atoms' charges, and gives any maximum of the density on a bond between two like atoms of a non-metal or metalloid to those atoms.", "Electrons between the atoms, as in an electride, count as an atom's unless the density has a maximum there.", "The remaining notes are on the crystal's structure and ground state.", "r²SCAN puts the magnetic metals Cr, Fe and Co too low in energy beside many of their compounds, so one that has been made can seem unstable, most of all where that element is among its competing phases."], "caution": "The crystal's structure or ground state is in some doubt; see the notes after the results.", "structure": {"cell": {"a": 4.149, "b": 5.977, "c": 8.527}, "sites": [["V", "2a", 0, 0, 0], ["V", "2b", 0.5, 0, 0.2568], ["V", "4d", 0, 0.2293, 0.2584], ["V", "4e", 0.5, 0.2438, 0.5065], ["Cr", "2a", 0, 0, 0.516], ["Al", "2b", 0.5, 0, 0.7593]], "relaxed_in": "r²SCAN", "starting_structure": "a calculated one from the Alexandria database"}, "values": {"mean_charges_e": {"V": 0.14, "Cr": -0.56, "Al": -0.28}, "charges_of_unlike_sites_e": {"V1": 0.15, "V2": 0.04, "V3": 0.15, "V4": 0.18}, "mean_basin_volumes_Å3": {"V": 12.8, "Cr": 14.7, "Al": 14.2}}, "ground_state": {"method": "r²SCAN", "program": "our DFT code", "energy_above_hull_meV_per_atom": 76, "magnetic_order": "antiferromagnetic", "kind_of_order_is_decided_in_this_method": false}, "notes_on_the_results": {"notes": ["The remaining notes are on the crystal's structure and ground state.", "Another structure of this formula, one from Alexandria in space group Pm-3, lies 13 meV per atom below the crystal.", "The magnetic order is undecided, since the lowest states are too close to rank with confidence. DFT often gives a metal weak moments that the real one lacks, so this one's may not be real."]}, "run_times": {"this_property": ["Our DFT code, r²SCAN single point with Bader charges (16 atoms, 432 k-points, spin-polarised): 3.1 min on 16 vCPUs (AMD EPYC)."]}}